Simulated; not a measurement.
{"formula": "La4PSeS2", "space_group": "P2/m", "property": "Bader charges", "method": {"name": "r²SCAN+rVV10, with Bader's analysis of the density", "program": "our DFT code", "known_error": "In our tests on over 100 crystals, our DFT code's and VASP's mean charges of an element differed by 0.01 e in the median, and by about 0.3 e at most, in perchlorates, where our DFT code's match a calculation with all the electrons."}, "notes": ["Sites are numbered by element in the order of the structure's list, and are given only where an element's atoms differ by 0.05 e or more.", "A Bader charge is not an oxidation state: in a salt it's usually smaller, and in an alloy it also counts how the atoms share the space.", "Our own script averages the atoms' charges, and gives any maximum of the density on a bond between two like atoms of a non-metal or metalloid to those atoms.", "Electrons between the atoms, as in an electride, count as an atom's unless the density has a maximum there."], "structure": {"cell": {"a": 7.286, "b": 4.211, "c": 7.334, "beta": 109.36}, "sites": [["La", "2m", 0.2573, 0, 0.7622], ["La", "2n", 0.2503, 0.5, 0.2413], ["P", "1a", 0, 0, 0], ["Se", "1f", 0, 0.5, 0.5], ["S", "1e", 0.5, 0.5, 0], ["S", "1g", 0.5, 0, 0.5]], "relaxed_in": "r²SCAN+rVV10", "starting_structure": "a calculated one from the Alexandria database"}, "values": {"mean_charges_e": {"La": 1.6, "P": -1.88, "Se": -1.45, "S": -1.54}, "charges_of_unlike_sites_e": {"S1": -1.57, "S2": -1.51}, "mean_basin_volumes_Å3": {"La": 22.7, "P": 31.7, "Se": 32.1, "S": 28.8}}, "ground_state": {"method": "r²SCAN+rVV10", "program": "our DFT code", "energy_above_hull_meV_per_atom": 8, "magnetic_order": "none"}, "run_times": {"this_property": ["Our DFT code, r²SCAN+rVV10 single point with Bader charges (8 atoms, 420 k-points): 16 s on 16 vCPUs (AMD EPYC)."]}}